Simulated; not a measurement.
{"material": "amorphous SiO₂/largely crystalline HfO₂ with an oxide layer of 75% Ga and 25% Nd", "family": "dipole layers between amorphous silica and largely crystalline hafnia", "design": {"dopant": "Ga", "codopant": "Nd", "share": 25}, "added_cations_1e14_per_cm2": {"Ga": 5.44, "Nd": 1.81}, "method": "Learned potentials made this structure. NEP89 quenched the two films, and PET-MAD relaxed them, and then, with every mass set to 25 u, melted the middle of the stack at 5000 K, held it at 3200 K for 4.5 ps, cooled it to 1400 K in 9 ps and then to 100 K, and relaxed it. r²SCAN in our DFT code at 500 eV (PAW, Γ point, dipole correction) then relaxed it for up to 12 steps, towards 0.12 eV/Å. Atoms tagged 0 stayed where the potentials put them, and those tagged 2 moved as one body. The undoped stacks' and crystalline oxides' values were calculated beforehand in our DFT code, with the same PAW files. A threshold shift is the vacuum step of a blank, which is the same stack with a layer of HfO₂, less this stack's. The learned potential is poor for open 4f shells, so it melted La in place of Nd, and only the DFT relaxation tells the two apart. There Nd is trivalent, with its 4f electrons held in the core, so their levels are left out of the gap.", "check_against_measurements": "This method missed its check: for six elements, differences between mean shifts were 0.32 V off, where 0.25 was allowed and predicting no change gives 0.44. That supports a large change's direction, and not its size. The other quantities are unchecked. No measured shift was compared for Ga. No measured shift was compared for Nd.", "limits": "There is no silicon channel, gate metal or fixed charge, and the layer was put at the interface by hand. The potentials have no explicit long-range electrostatics. PET-MAD's energies favour large dipoles more than r²SCAN's do, so it probably exaggerates differences between layers. The slab's free faces can set its gap. The melt's height is fixed by an assumed volume for each oxide, which the added thickness mostly repeats.", "note": "This is one small glass. Its step scatters from glass to glass by 0.6 to 1.2 V, depending on the layer, so only the mean of many is a prediction. A state's shares are as our DFT code divides it among the atoms, and another division would give other shares.", "caution": "Some of these results are doubtful; see the notes after them.", "zero_of_the_shifts": "The blank only adds HfO₂ to HfO₂, which should shift nothing, yet its vacuum step lies 0.26 ± 0.05 V from that of the stack with no layer, for an unknown cause. So the zero of these shifts is unsure by about that much, and those from the blank were mostly more negative than the measured ones. This layer's mean shift is negative from the blank and positive from the stack with no layer, so the calculation doesn't show which way it moves a threshold.", "threshold_shift_of_all_cells_V": {"mean": -0.177, "standard_error": 0.075, "cells": 128, "mean_from_the_stack_with_no_layer": 0.088}, "r2SCAN": {"vacuum_step_hafnia_less_silica_eV": -1.236, "slab_gap_eV": 3.761, "highest_filled_state_shares": {"Si": 0.0, "O": 0.95, "Hf": 0.05, "Nd": 0.0, "Ga": 0.0}, "lowest_empty_state_shares": {"Si": 0.02, "O": 0.57, "Hf": 0.12, "Nd": 0.04, "Ga": 0.25}, "threshold_shift_V": -0.559, "largest_force_left_eV_per_angstrom": 0.1, "dopants": {"Ga": {"effective_coordination_number": 4.26, "oxygen_bond_angstrom": 1.891, "share_of_its_oxygens_on_Si": 0.05, "share_of_its_oxygens_on_Hf": 0.75}, "Nd": {"effective_coordination_number": 5.55, "oxygen_bond_angstrom": 2.448, "share_of_its_oxygens_on_Si": 0.31, "share_of_its_oxygens_on_Hf": 0.54}}, "Si_O_Si_bridges": 45, "oxygens_on_one_Si": 6, "O_O_bonds": 0}, "structure_from_the_learned_potentials": {"cell_angstrom": [10.5, 10.5, 29.0], "elements": "Si O O Si O O Si O O O O O O O O O O O Si Si O Si O O O O Si Si O O Si O O Si Si O Si O Si Si O O O O Si Si O O O O O O O Si Si O O O Si Si Si O O Si O O O Si O O O Si O O O O Hf O O O O Hf O O O O Hf O O O O O O Hf O Hf O O Hf O O O O Hf Hf Hf Hf Hf O Hf Hf Hf Hf O Hf Hf Hf O Hf O O O O Hf O Hf O O O O O O O O O O Hf O O Hf O Hf O O Nd O Ga Ga Ga Ga O O Ga Nd O O O O Ga O O O O O", "tags": "00100110100011011001000010011011101100100111100001101101110010010111010111121121111211222212122221221222112121112122112211122111221212221122211211111111111111111111", "positions_angstrom": [[9.808, 4.388, 6.202], [6.827, 3.411, 7.996], [7.483, 6.119, 15.013], [0.954, 9.727, 6.649], [6.502, 7.398, 5.653], [4.798, 6.622, 10.111], [2.955, 4.482, 9.364], [2.878, 5.903, 8.558], [8.721, 7.753, 9.896], [0.759, 0.532, 5.663], [5.803, 4.938, 6.205], [9.678, 7.114, 7.657], [1.127, 0.584, 17.84], [7.298, 9.716, 11.187], [9.866, 4.404, 7.816], [3.174, 8.43, 9.403], [7.531, 8.782, 13.565], [4.779, 7.23, 7.49], [6.358, 0.833, 6.637], [9.695, 1.687, 10.761], [8.28, 4.0, 5.807], [10.03, 7.358, 6.094], [0.396, 3.266, 5.709], [7.738, 0.859, 7.536], [6.426, 4.458, 10.473], [0.888, 8.255, 5.968], [6.811, 3.658, 6.399], [7.793, 8.343, 12.027], [2.4, 9.894, 11.452], [4.859, 0.7, 7.353], [10.426, 4.292, 9.33], [3.044, 7.353, 11.883], [6.175, 0.87, 12.84], [3.263, 0.778, 7.788], [5.937, 3.301, 9.406], [3.082, 4.839, 10.953], [3.914, 7.117, 8.833], [10.159, 9.804, 7.671], [7.037, 0.876, 11.459], [6.037, 6.415, 6.848], [4.265, 3.652, 8.814], [9.664, 4.746, 14.705], [6.306, 1.851, 10.24], [1.485, 3.823, 9.219], [3.982, 6.091, 11.438], [0.844, 1.93, 6.514], [7.196, 6.24, 8.007], [6.655, 10.052, 5.656], [10.175, 5.834, 5.527], [3.11, 1.815, 12.006], [10.219, 5.649, 10.257], [2.39, 1.992, 7.077], [0.875, 7.968, 10.488], [2.342, 0.951, 10.912], [7.415, 8.677, 6.05], [7.013, 6.955, 11.629], [9.596, 3.179, 10.154], [2.999, 0.966, 9.405], [9.21, 0.554, 8.183], [8.287, 7.394, 8.425], [10.008, 7.19, 10.738], [6.299, 2.237, 5.792], [8.869, 8.301, 5.406], [2.377, 8.427, 10.83], [10.222, 1.77, 7.714], [7.612, 4.653, 12.838], [8.51, 1.54, 11.87], [6.588, 5.394, 11.822], [7.6, 8.695, 7.693], [9.14, 0.534, 9.756], [2.43, 9.941, 7.317], [8.033, 4.676, 14.418], [9.648, 0.259, 19.863], [5.612, 6.921, 18.313], [5.664, 4.881, 16.815], [6.19, 9.073, 23.583], [5.906, 6.802, 16.292], [7.996, 0.439, 17.844], [2.692, 9.075, 23.585], [7.684, 3.144, 18.098], [6.779, 8.706, 16.072], [6.2, 10.058, 14.361], [7.346, 8.74, 18.843], [4.437, 6.67, 21.58], [7.472, 3.404, 15.213], [6.185, 0.708, 19.816], [4.435, 2.672, 23.157], [9.688, 6.634, 23.541], [0.938, 9.394, 21.771], [2.688, 3.821, 23.594], [2.262, 10.04, 15.838], [6.186, 1.379, 23.527], [0.099, 3.278, 17.089], [2.689, 0.01, 22.051], [0.931, 1.424, 21.572], [6.19, 0.01, 22.054], [4.434, 1.419, 21.571], [1.991, 7.934, 18.339], [9.69, 0.014, 22.057], [9.69, 9.077, 23.589], [2.703, 5.622, 19.856], [4.44, 9.392, 21.765], [7.939, 1.423, 21.575], [4.44, 7.926, 23.161], [0.937, 1.703, 19.491], [8.035, 1.632, 19.447], [0.936, 2.672, 23.161], [6.142, 2.934, 16.585], [6.183, 3.821, 23.584], [9.379, 4.33, 18.17], [7.603, 6.822, 19.372], [0.808, 6.72, 19.523], [7.941, 7.926, 23.162], [3.172, 5.264, 17.217], [6.187, 5.261, 22.06], [2.687, 5.261, 22.067], [2.768, 9.747, 17.864], [0.336, 5.977, 17.579], [0.939, 7.928, 23.166], [9.687, 1.382, 23.532], [2.545, 2.769, 19.531], [4.392, 0.468, 17.937], [4.347, 9.494, 14.13], [9.689, 5.264, 22.068], [7.942, 6.672, 21.579], [4.545, 5.207, 18.845], [9.723, 7.952, 19.36], [4.504, 3.048, 15.356], [7.939, 4.146, 21.774], [7.943, 9.395, 21.769], [4.265, 8.646, 16.862], [2.689, 6.633, 23.538], [8.223, 6.066, 17.63], [2.684, 1.379, 23.522], [0.938, 4.148, 21.779], [6.192, 6.63, 23.532], [4.228, 1.674, 19.54], [2.66, 0.137, 19.865], [4.434, 4.143, 21.769], [7.937, 2.675, 23.161], [9.686, 3.823, 23.594], [6.185, 9.93, 17.598], [5.014, 3.194, 18.531], [0.935, 6.675, 21.584], [9.524, 7.212, 15.721], [4.292, 6.529, 15.106], [1.983, 6.584, 16.956], [3.653, 4.706, 15.477], [0.45, 3.441, 15.315], [0.501, 0.243, 16.116], [6.31, 5.3, 19.99], [9.887, 9.346, 16.678], [9.162, 9.486, 18.487], [3.052, 1.564, 14.204], [0.742, 1.343, 11.046], [9.389, 7.738, 12.161], [0.602, 1.588, 14.885], [6.136, 0.82, 15.979], [3.317, 8.372, 15.178], [2.122, 3.926, 14.731], [9.761, 2.834, 19.585], [1.675, 7.421, 15.381], [5.082, 5.54, 12.48], [9.668, 5.443, 19.91]]}, "structure_after_r2SCAN": {"cell_angstrom": [10.5, 10.5, 29.0], "elements": "Si O O Si O O Si O O O O O O O O O O O Si Si O Si O O O O Si Si O O Si O O Si Si O Si O Si Si O O O O Si Si O O O O O O O Si Si O O O Si Si Si O O Si O O O Si O O O Si O O O O Hf O O O O Hf O O O O Hf O O O O O O Hf O Hf O O Hf O O O O Hf Hf Hf Hf Hf O Hf Hf Hf Hf O Hf Hf Hf O Hf O O O O Hf O Hf O O O O O O O O O O Hf O O Hf O Hf O O Nd O Ga Ga Ga Ga O O Ga Nd O O O O Ga O O O O O", "tags": "00100110100011011001000010011011101100100111100001101101110010010111010111121121111211222212122221221222112121112122112211122111221212221122211211111111111111111111", "positions_angstrom": [[9.808, 4.388, 6.202], [6.827, 3.411, 7.996], [6.974, 6.304, 14.673], [0.954, 9.727, 6.649], [6.502, 7.398, 5.653], [4.772, 6.636, 10.119], [2.949, 4.481, 9.359], [2.878, 5.903, 8.558], [8.709, 7.752, 9.896], [0.759, 0.532, 5.663], [5.803, 4.938, 6.205], [9.678, 7.114, 7.657], [0.496, 0.873, 17.481], [7.269, 9.758, 11.104], [9.866, 4.404, 7.816], [3.125, 8.411, 9.383], [7.43, 8.893, 13.515], [4.779, 7.23, 7.49], [6.358, 0.833, 6.637], [9.674, 1.699, 10.751], [8.28, 4.0, 5.807], [10.03, 7.358, 6.094], [0.396, 3.266, 5.709], [7.738, 0.859, 7.536], [6.392, 4.517, 10.397], [0.888, 8.255, 5.968], [6.811, 3.658, 6.399], [7.712, 8.412, 11.982], [2.353, 9.909, 11.404], [4.859, 0.7, 7.353], [10.418, 4.302, 9.333], [2.995, 7.365, 11.864], [6.071, 0.949, 12.659], [3.263, 0.778, 7.788], [5.916, 3.328, 9.373], [3.066, 4.844, 10.949], [3.914, 7.117, 8.833], [10.159, 9.804, 7.671], [7.011, 0.924, 11.362], [6.037, 6.415, 6.848], [4.265, 3.652, 8.814], [9.138, 4.955, 14.969], [6.306, 1.884, 10.149], [1.477, 3.829, 9.218], [3.939, 6.112, 11.438], [0.844, 1.93, 6.514], [7.196, 6.24, 8.007], [6.655, 10.052, 5.656], [10.175, 5.834, 5.527], [3.054, 1.87, 11.958], [10.197, 5.653, 10.269], [2.39, 1.992, 7.077], [0.813, 7.984, 10.538], [2.318, 0.965, 10.89], [7.415, 8.677, 6.05], [6.903, 7.057, 11.553], [9.583, 3.184, 10.136], [2.992, 0.975, 9.393], [9.21, 0.554, 8.183], [8.287, 7.394, 8.425], [9.961, 7.183, 10.779], [6.299, 2.237, 5.792], [8.869, 8.301, 5.406], [2.332, 8.436, 10.81], [10.222, 1.77, 7.714], [7.635, 4.774, 12.682], [8.472, 1.564, 11.837], [6.539, 5.475, 11.717], [7.6, 8.695, 7.693], [9.139, 0.532, 9.751], [2.43, 9.941, 7.317], [7.627, 4.843, 14.308], [9.02, 0.695, 19.452], [5.009, 7.245, 17.949], [5.076, 5.118, 16.451], [5.556, 9.486, 23.19], [5.477, 7.005, 15.997], [7.343, 0.824, 17.471], [2.057, 9.489, 23.192], [7.127, 3.538, 17.701], [6.302, 8.935, 15.84], [5.834, 10.181, 14.148], [6.735, 9.113, 18.536], [3.802, 7.083, 21.187], [6.886, 3.58, 14.925], [5.546, 1.021, 19.418], [3.8, 3.086, 22.764], [9.054, 7.047, 23.148], [0.304, 9.808, 21.378], [2.054, 4.234, 23.201], [1.731, 10.392, 15.452], [5.551, 1.793, 23.134], [-0.241, 3.489, 17.117], [2.054, 0.423, 21.658], [0.296, 1.838, 21.179], [5.556, 0.424, 21.662], [3.8, 1.833, 21.178], [1.387, 8.297, 17.936], [9.055, 0.427, 21.664], [9.056, 9.491, 23.196], [2.075, 6.02, 19.496], [3.805, 9.806, 21.372], [7.304, 1.837, 21.182], [3.806, 8.34, 22.768], [0.252, 2.201, 18.992], [7.395, 2.026, 19.079], [0.301, 3.085, 22.768], [5.563, 3.137, 16.306], [5.549, 4.234, 23.191], [8.809, 4.718, 17.803], [7.022, 7.197, 19.014], [0.197, 7.13, 19.131], [7.307, 8.34, 22.769], [2.597, 5.616, 16.913], [5.552, 5.674, 21.667], [2.053, 5.675, 21.674], [2.172, 10.13, 17.542], [-0.245, 6.303, 17.225], [0.305, 8.342, 22.773], [9.052, 1.795, 23.139], [1.929, 3.145, 19.163], [3.76, 0.94, 17.502], [4.003, 9.638, 13.855], [9.054, 5.677, 21.675], [7.307, 7.086, 21.186], [3.933, 5.559, 18.543], [9.144, 8.38, 18.952], [3.956, 3.319, 15.084], [7.305, 4.56, 21.381], [7.308, 9.808, 21.376], [3.718, 9.081, 16.606], [2.054, 7.046, 23.145], [7.59, 6.481, 17.22], [2.05, 1.792, 23.129], [0.303, 4.561, 21.386], [5.557, 7.044, 23.139], [3.586, 2.047, 19.168], [2.087, 0.487, 19.475], [3.799, 4.557, 21.376], [7.302, 3.088, 22.768], [9.051, 4.236, 23.201], [5.5, 10.23, 17.307], [4.471, 3.558, 18.249], [0.3, 7.088, 21.191], [8.866, 7.618, 15.312], [3.8, 6.838, 14.831], [1.387, 6.909, 16.584], [3.193, 5.023, 15.235], [0.038, 3.704, 15.298], [-0.061, 0.498, 15.747], [5.724, 5.673, 19.619], [9.248, 9.685, 16.274], [8.526, 9.896, 18.098], [2.504, 1.885, 14.099], [0.713, 1.35, 11.05], [9.286, 7.735, 12.193], [0.067, 1.948, 14.653], [5.539, 1.027, 15.623], [2.851, 8.645, 14.886], [1.615, 4.22, 14.55], [9.059, 3.283, 19.315], [1.167, 7.763, 15.016], [5.063, 5.559, 12.452], [8.985, 5.88, 19.498]]}, "notes_on_the_results": {"known_limit": "Where our DFT code holds a lanthanide's 4f shell in the core, it uses pslibrary's PAW files with an added f projector. That projector was set by agreement with VASP, so a repeat in VASP isn't wholly independent. "}, "run_times": ["melt and quench of 2 cells with the learned potential PET-MAD, 64 runs (164 atoms): 2,640 to 5,559 s each on 4 vCPUs (AMD EPYC, Intel Xeon).", "r²SCAN relaxation in our DFT code, 128 runs (164 atoms): 117 to 1,167 s each on 16 vCPUs (AMD EPYC, Intel Xeon).", "HSE06 single point in our DFT code, 4 runs (164 atoms): 481 to 775 s each on 16 vCPUs (AMD EPYC, Intel Xeon)."]}